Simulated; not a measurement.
{"formula": "Ba2LuCu3O7", "space_group": "Pmmm", "property": "relaxed structure and formation energy", "method": {"name": "r²SCAN", "program": "dft", "known_error": "On oxides and halides in our tests, it missed measured formation enthalpies by 0.07 eV per atom and volumes by 1% on average. Its competing phases and elements may have used any of our builds. Put on one zero, their energies agreed within 0.13 meV per atom in nine of ten, but about one magnetic run in fifty ended in another state."}, "notes": ["A learned potential took the relaxation's first steps, and DFT finished it. No distortion of lower symmetry was looked for, except any that an order of spins or orbitals brings, so the crystal may be unstable against one.", "The hull is built from a list of measured and predicted phases of these elements, in the same method. Most of those were relaxed by a learned potential and then loosely by DFT, which in a few left the potential's cell as it was.", "In our tests the cohesive energies of 22 transition metals missed by 0.4 eV per atom on average, and a compound carries its elements' errors in proportion.", "The states at the Fermi level are averaged over about 0.1 eV.", "A label such as Cu1 counts that element's sites, in the structure's order.", "The formation energy is relative to bcc Ba, hcp Lu (ferromagnetic in r²SCAN, unlike the real metal; the moments lower that metal by about 25 meV per Lu atom), fcc Cu and O₂ molecules.", "Our list of phases has no other structure of this formula, so none was compared.", "Without a U, r²SCAN can turn an insulating oxide or halide with moments into a metal.", "r²SCAN can give a metal moments that are too large, or that the real one lacks, and can choose the wrong order."], "values": {"formation_energy_eV_per_atom": -2.04, "energy_above_hull_meV_per_atom": 21, "cohesive_energy_eV_per_atom": 5.11, "band_gap_eV": 0.0, "states_at_fermi_level_per_eV_per_atom": 0.19, "unenhanced_sommerfeld_coefficient_mJ_per_K2_per_mol_of_atoms": 0.45, "density_g_per_cm3": 7.35, "volume_Å3_per_atom": 13.08, "magnetic_order": "antiferromagnetic", "kind_of_order_is_decided_in_this_method": true, "net_moment_μB_per_formula_unit": 0.0, "dimensions_of_bonding": 3, "is_polar": false, "nearest_neighbours_Å": {"Cu–O": 1.85, "Lu–O": 2.35, "Ba–O": 2.72}, "neighbours": {"Ba": "10 O at 2.72 to 3.00 Å", "Lu": "8 O (4 at 2.35 and 4 at 2.37 Å) [LuO₈ cube]", "Cu1": "4 O (2 at 1.85 and 2 at 1.93 Å) [CuO₄ square]", "Cu2": "5 O (2 at 1.92, 2 at 1.95 and 1 at 2.30 Å) [CuO₅ square pyramid]", "O1": "2 Cu at 1.93 Å (180° apart) and 4 Ba at 2.85 Å", "O2 and O3": "2 Cu at 1.92 to 1.95 Å (163 to 164° apart), 2 Lu at 2.35 to 2.37 Å and 2 Ba at 2.98 to 3.00 Å", "O4": "2 Cu at 1.85 and 2.30 Å (180° apart) and 4 Ba at 2.72 Å"}, "shortest_distances_of_other_pairs_Å": {"Lu–Cu": 3.17, "Cu–Cu": 3.32, "Ba–Cu": 3.38, "Ba–Lu": 3.68, "Ba–Ba": 3.8, "Lu–Lu": 3.8}, "lowest_mixture_of_other_formulas": [{"formula": "Ba4LuCu3O9", "space_group": "Pm-3n", "share_of_atoms": 0.436, "formation_energy_eV_per_atom": -2.279, "structure_is_by_analogy": true}, {"formula": "Ba2Cu3O6", "space_group": "P2/m", "share_of_atoms": 0.282, "formation_energy_eV_per_atom": -1.609, "structure_is_from": "Alexandria"}, {"formula": "CuO", "space_group": "C2/c", "share_of_atoms": 0.154, "formation_energy_eV_per_atom": -0.771, "structure_is_from": "the Materials Project"}, {"formula": "Lu2O3", "space_group": "Ia-3", "share_of_atoms": 0.128, "formation_energy_eV_per_atom": -3.86, "structure_is_from": "the Materials Project"}], "energy_above_that_mixture_meV_per_atom": 21}, "structure": {"cell": {"a": 3.798, "b": 3.856, "c": 11.611}, "sites": [["Ba", "2q", 0, 0, 0.317], ["Lu", "1a", 0, 0, 0], ["Cu", "1h", 0.5, 0.5, 0.5], ["Cu", "2t", 0.5, 0.5, 0.1428], ["O", "1d", 0.5, 0, 0.5], ["O", "2r", 0, 0.5, 0.1188], ["O", "2s", 0.5, 0, 0.1193], ["O", "2t", 0.5, 0.5, 0.3405]], "relaxed_in": "r²SCAN", "before_relaxation": {"source": "a calculated one from the Materials Project", "space_group": "Pmmm", "cell": {"a": 3.819, "b": 3.898, "c": 11.802}, "sites": [["Ba", "2q", 0, 0, 0.3179], ["Lu", "1a", 0, 0, 0], ["Cu", "1h", 0.5, 0.5, 0.5], ["Cu", "2t", 0.5, 0.5, 0.1418], ["O", "1d", 0.5, 0, 0.5], ["O", "2r", 0, 0.5, 0.1158], ["O", "2s", 0.5, 0, 0.1164], ["O", "2t", 0.5, 0.5, 0.34]]}}, "notes_on_the_results": {"notes": ["Through its 10 O, Ba shares faces with 4 Ba, 1 Lu and 4 Cu, edges with 1 Ba and 4 Cu, and corners with 6 Ba and 4 Lu. Through its 8 O, Lu shares faces with 2 Ba, edges with 4 Lu and 8 Cu, and corners with 8 Ba. Through its 4 O, Cu1 shares edges with 8 Ba, and corners with 4 Cu (Cu–O–Cu 180°). Through its 5 O, Cu2 shares faces with 4 Ba, edges with 4 Lu, and corners with 5 Cu (Cu–O–Cu 163 to 180°).", "The relaxed crystal is itself among the listed phases, one from the Materials Project, and the Materials Project or the COD lists a sample in its space group."]}, "run_times": {"relaxation_and_ground_state": ["r²SCAN single point, 7 runs (13 atoms): from 18 s (144 k-points, light settings) to 47 s (144 k-points, spin-polarised, light settings) on 4 vCPUs (AMD EPYC), summing to 3.7 min.", "r²SCAN single point, 7 runs (26 atoms, spin-polarised): from 11 s (72 k-points, light settings) to 36 s (243 k-points) on 16 vCPUs (AMD EPYC), summing to 2.3 min.", "r²SCAN relaxation, 5 runs (spin-polarised): from 22 s (13 atoms, 240 k-points, 6 steps) to 41 s (26 atoms, 135 k-points, 5 steps) on 16 vCPUs (AMD EPYC), summing to 2.4 min.", "r²SCAN single point with band energies (26 atoms, 243 k-points, bands at 110 k-points, spin-polarised): 63 s on 16 vCPUs (AMD EPYC).", "Together these used 1.8 vCPU-hours."]}}